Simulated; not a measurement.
{"formula": "YbOs2Si2", "space_group": "I4/mmm", "property": "Mössbauer parameters", "of": {"nucleus": "189Os"}, "method": {"name": "r²SCAN", "program": "dft", "known_error": "These runs use the DFT code's usual PAW data, as the ground state did."}, "notes": ["The parameters are for atoms at rest. Velocities are for the γ ray of 36.2 keV. The coupling is eQVzz, for the ground level's tabulated quadrupole moment Q of +860 mb (Stone, IAEA, INDC(NDS)-0833, 2021).", "The hyperfine field rests on the calculated magnetic order, leaves out its orbital and dipolar parts, which can be as large, and isn't given as a value. It has hardly been tested at this nucleus, and may be several times off.", "The isomer shift is against a source of ¹⁸⁹Ir, from the density at the nucleus by a straight line that is fitted to the measured shifts of 5 sites. So few sites, none of them in an alloy, make the known error itself unsure, and three of them are complex ions, which we calculated in salts of our own choice. We haven't compared this nucleus's calculated couplings with measured ones.", "Spin–orbit coupling is left out, which can move the gradients at and beside Yb and Os. In our tests it moved some heavy elements' by next to nothing, and Bi's in Bi₂Se₃ by over half.", "The gradients are those of the magnetic state, whose order, uneven filling of the orbitals or slight distortion can give a site a gradient or an asymmetry that the structure's symmetry forbids.", "The remaining notes are on the crystal's structure and ground state.", "r²SCAN binds trivalent Yb too weakly, by about 0.6 eV for each Yb atom beyond its usual error, and divalent YbCl₂ by 0.4, in our tests against measurement. It also puts Yb's filled 4f levels too high, which narrows the gap of a compound of divalent Yb or closes it."], "caution": "The crystal's structure or ground state is in some doubt; see the notes after the results.", "structure": {"cell": {"a": 4.154, "c": 9.635}, "sites": [["Yb", "2a", 0, 0, 0], ["Os", "4d", 0, 0.5, 0.25], ["Si", "4e", 0, 0, 0.3706]], "relaxed_in": "r²SCAN", "starting_structure": "a calculated one from the Materials Project"}, "values": {"sites": {"Os": {"isomer_shift_mm_per_s": 0.13, "quadrupole_coupling_mm_per_s": 16.18, "Vzz_1e21_V_per_m2": 22.7, "asymmetry": 0.02, "Vzz_axis": "along c", "contact_hyperfine_field_T": null}}}, "ground_state": {"method": "r²SCAN", "program": "dft", "energy_above_hull_meV_per_atom": 0, "magnetic_order": "antiferromagnetic", "kind_of_order_is_decided_in_this_method": false}, "notes_on_the_results": {"notes": ["At Os the calculation gives a contact hyperfine field of size 1.2 T.", "By Löwdin's projections in the DFT code, Os's d orbitals hold 7.26 electrons, and dxy + dx²−y² − (dxz + dyz)/2 − dz² is −0.17, with z along the axis of Vzz. These counts move charge from anions to cations, so they compare only between sites with like neighbours, and to about 0.03 electron. A positive imbalance makes Vzz more positive, but uneven p orbitals, which aren't counted, often outweigh it.", "The remaining notes are on the crystal's structure and ground state.", "The magnetic order is undecided, since the lowest states are too close to rank with confidence. DFT often gives a metal weak moments that the real one lacks, so this one's may not be real.", "Spin–orbit coupling takes the ground state's density of states at the Fermi level from 1.11 to 1.52 per eV per atom. So large a change may come from a sharp peak, and is then unreliable.", "Spin–orbit coupling takes the ground state's largest spin moment from 0.32 to 0.21 μB."]}, "run_times": {"this_property": ["r²SCAN single point with electric field gradients (10 atoms, 2,688 k-points, spin-polarised): 4.9 min on 16 vCPUs (Intel Xeon).", "r²SCAN single point with electric field gradients on a coarser k-mesh as a check (10 atoms, 1,152 k-points, spin-polarised): 64 s on 16 vCPUs (Intel Xeon).", "r²SCAN single point (10 atoms, 576 k-points, spin-polarised): 1.7 min on 16 vCPUs (AMD EPYC).", "Together these used 2.0 vCPU-hours."]}}